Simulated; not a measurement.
{"series": "decomposition of an adsorbed fragment, as the reaction changes (crystal: InAs; face: (110); cover of the other sites: none; site: two bonded surface atoms; other atom's group: H)", "what_changes": "the reaction", "about": "These values are gathered from the members' own records, and the series may have further members that aren't given here. A pair of members is compared in the methods that have both. The methods disagree on it if two put it in opposite orders, each by more than any stated margin, and it's otherwise too close to tell if one is within that margin. Signs are counted likewise. A percentage is null where the mean size is within the margin. Agreement between methods doesn't show that they're right.", "quantities": [{"quantity": "the barrier from the lowest earlier minimum on the surface to the saddle, in eV", "methods_and_checks": ["Plane-wave PAW DFT on slabs in the DFT code, with no zero-point terms. A learned potential proposed the structures, r²SCAN+rVV10 converged them, and any other method is a single point on those. This sort of step missed our check against measurements. Against a barrier that we estimated from the measured lifetime of SiH₃ on Si(001) and an assumed prefactor, with zero-point terms added and the lowest of our mechanisms, r²SCAN+rVV10 was 0.34 eV too low (36% of its size). On the same structures the error was 0.34 eV (37%) in HSE06-D3(BJ), 0.53 eV (56%) in rev-vdW-DF2, 0.40 eV (43%) in RPBE. RPBE has no dispersion term, so can put a state that dispersion binds, as it does a large adsorbed molecule, far too high. The methods' agreement is therefore also counted without it."], "members": [{"member": "AsH₂* → AsH* + H*, at two bonded surface atoms (In–AsH₂ and As–H)", "note": "Its own record lists a doubt.", "r²SCAN+rVV10": 1.19, "HSE06-D3(BJ)": 1.24, "rev-vdW-DF2": 1.09, "RPBE": 1.29, "ωB97M-V": 1.71}, {"member": "CH₃* → CH₂* + H*, at two bonded surface atoms (In–CH₃ and As–H)", "r²SCAN+rVV10": 3.31, "HSE06-D3(BJ)": 3.47, "rev-vdW-DF2": 3.14, "RPBE": 3.27, "ωB97M-V": 3.76}, {"member": "PH₂* → PH* + H*, at two bonded surface atoms (In–PH₂ and As–H)", "note": "Its own record lists a doubt.", "r²SCAN+rVV10": 1.45, "HSE06-D3(BJ)": 1.51, "rev-vdW-DF2": 1.34, "RPBE": 1.53, "ωB97M-V": 1.91}, {"member": "SH* → S* + H*, at two bonded surface atoms (In–SH and As–H)", "r²SCAN+rVV10": 0.92, "HSE06-D3(BJ)": 0.99, "rev-vdW-DF2": 0.83, "RPBE": 0.95, "ωB97M-V": 1.22}, {"member": "SiH₃* → SiH₂* + H*, at two bonded surface atoms (In–SiH₃ and As–H)", "r²SCAN+rVV10": 1.54, "HSE06-D3(BJ)": 1.59, "rev-vdW-DF2": 1.49, "RPBE": 1.67, "ωB97M-V": 1.84}], "agreement": {"margin": 0.03, "all methods but RPBE": {"on_each_member's_sign": {"agree": 5, "disagree": 0}, "on_each_pair's_order": {"agree": 9, "disagree": 1}}, "all methods": {"on_each_member's_sign": {"agree": 5, "disagree": 0}, "on_each_pair's_order": {"agree": 9, "disagree": 1}}, "HSE06-D3(BJ) against r²SCAN+rVV10": {"on_each_member's_sign": {"agree": 5, "disagree": 0}, "on_each_pair's_order": {"agree": 10, "disagree": 0}, "mean_difference": 0.078, "mean_absolute_difference_as_percent_of_the_mean_size": 4.6, "mean_absolute_difference_in_changes_between_members_as_percent_of_their_mean_size": 4.7}, "rev-vdW-DF2 against r²SCAN+rVV10": {"on_each_member's_sign": {"agree": 5, "disagree": 0}, "on_each_pair's_order": {"agree": 10, "disagree": 0}, "mean_difference": -0.104, "mean_absolute_difference_as_percent_of_the_mean_size": 6.2, "mean_absolute_difference_in_changes_between_members_as_percent_of_their_mean_size": 5.1}, "ωB97M-V against r²SCAN+rVV10": {"on_each_member's_sign": {"agree": 5, "disagree": 0}, "on_each_pair's_order": {"agree": 9, "disagree": 1}, "mean_difference": 0.406, "mean_absolute_difference_as_percent_of_the_mean_size": 24.1, "mean_absolute_difference_in_changes_between_members_as_percent_of_their_mean_size": 11.7}, "RPBE against r²SCAN+rVV10": {"on_each_member's_sign": {"agree": 5, "disagree": 0}, "on_each_pair's_order": {"agree": 10, "disagree": 0}, "mean_difference": 0.06, "mean_absolute_difference_as_percent_of_the_mean_size": 4.5, "mean_absolute_difference_in_changes_between_members_as_percent_of_their_mean_size": 8.0}}}, {"quantity": "the largest rise on the whole way from the reactants to the products, any desorption included, in eV", "methods_and_checks": ["Plane-wave PAW DFT on slabs in the DFT code, with no zero-point terms. A learned potential proposed the structures, r²SCAN+rVV10 converged them, and any other method is a single point on those. This sort of step missed our check against measurements. Against a barrier that we estimated from the measured lifetime of SiH₃ on Si(001) and an assumed prefactor, with zero-point terms added and the lowest of our mechanisms, r²SCAN+rVV10 was 0.34 eV too low (36% of its size). On the same structures the error was 0.34 eV (37%) in HSE06-D3(BJ), 0.53 eV (56%) in rev-vdW-DF2, 0.40 eV (43%) in RPBE. RPBE has no dispersion term, so can put a state that dispersion binds, as it does a large adsorbed molecule, far too high. The methods' agreement is therefore also counted without it."], "members": [{"member": "AsH₂* → AsH* + H*, at two bonded surface atoms (In–AsH₂ and As–H)", "note": "Its own record lists a doubt.", "r²SCAN+rVV10": 1.19, "HSE06-D3(BJ)": 1.24, "rev-vdW-DF2": 1.09, "RPBE": 1.29, "ωB97M-V": 1.71}, {"member": "CH₃* → CH₂* + H*, at two bonded surface atoms (In–CH₃ and As–H)", "r²SCAN+rVV10": 3.31, "HSE06-D3(BJ)": 3.47, "rev-vdW-DF2": 3.14, "RPBE": 3.27, "ωB97M-V": 3.76}, {"member": "PH₂* → PH* + H*, at two bonded surface atoms (In–PH₂ and As–H)", "note": "Its own record lists a doubt.", "r²SCAN+rVV10": 1.45, "HSE06-D3(BJ)": 1.51, "rev-vdW-DF2": 1.34, "RPBE": 1.53, "ωB97M-V": 1.91}, {"member": "SH* → S* + H*, at two bonded surface atoms (In–SH and As–H)", "r²SCAN+rVV10": 0.92, "HSE06-D3(BJ)": 0.99, "rev-vdW-DF2": 0.83, "RPBE": 0.95, "ωB97M-V": 1.22}, {"member": "SiH₃* → SiH₂* + H*, at two bonded surface atoms (In–SiH₃ and As–H)", "r²SCAN+rVV10": 1.54, "HSE06-D3(BJ)": 1.59, "rev-vdW-DF2": 1.49, "RPBE": 1.67, "ωB97M-V": 1.84}], "agreement": {"margin": 0.03, "all methods but RPBE": {"on_each_member's_sign": {"agree": 5, "disagree": 0}, "on_each_pair's_order": {"agree": 9, "disagree": 1}}, "all methods": {"on_each_member's_sign": {"agree": 5, "disagree": 0}, "on_each_pair's_order": {"agree": 9, "disagree": 1}}, "HSE06-D3(BJ) against r²SCAN+rVV10": {"on_each_member's_sign": {"agree": 5, "disagree": 0}, "on_each_pair's_order": {"agree": 10, "disagree": 0}, "mean_difference": 0.078, "mean_absolute_difference_as_percent_of_the_mean_size": 4.6, "mean_absolute_difference_in_changes_between_members_as_percent_of_their_mean_size": 4.7}, "rev-vdW-DF2 against r²SCAN+rVV10": {"on_each_member's_sign": {"agree": 5, "disagree": 0}, "on_each_pair's_order": {"agree": 10, "disagree": 0}, "mean_difference": -0.104, "mean_absolute_difference_as_percent_of_the_mean_size": 6.2, "mean_absolute_difference_in_changes_between_members_as_percent_of_their_mean_size": 5.1}, "ωB97M-V against r²SCAN+rVV10": {"on_each_member's_sign": {"agree": 5, "disagree": 0}, "on_each_pair's_order": {"agree": 9, "disagree": 1}, "mean_difference": 0.406, "mean_absolute_difference_as_percent_of_the_mean_size": 24.1, "mean_absolute_difference_in_changes_between_members_as_percent_of_their_mean_size": 11.7}, "RPBE against r²SCAN+rVV10": {"on_each_member's_sign": {"agree": 5, "disagree": 0}, "on_each_pair's_order": {"agree": 10, "disagree": 0}, "mean_difference": 0.06, "mean_absolute_difference_as_percent_of_the_mean_size": 4.5, "mean_absolute_difference_in_changes_between_members_as_percent_of_their_mean_size": 8.0}}}, {"quantity": "the reaction energy, in eV", "methods_and_checks": ["Plane-wave PAW DFT on slabs in the DFT code, with no zero-point terms. A learned potential proposed the structures, r²SCAN+rVV10 converged them, and any other method is a single point on those. This sort of step missed our check against measurements. Against a barrier that we estimated from the measured lifetime of SiH₃ on Si(001) and an assumed prefactor, with zero-point terms added and the lowest of our mechanisms, r²SCAN+rVV10 was 0.34 eV too low (36% of its size). On the same structures the error was 0.34 eV (37%) in HSE06-D3(BJ), 0.53 eV (56%) in rev-vdW-DF2, 0.40 eV (43%) in RPBE. RPBE has no dispersion term, so can put a state that dispersion binds, as it does a large adsorbed molecule, far too high. The methods' agreement is therefore also counted without it."], "members": [{"member": "AsH₂* → AsH* + H*, at two bonded surface atoms (In–AsH₂ and As–H)", "note": "Its own record lists a doubt.", "r²SCAN+rVV10": 0.35, "HSE06-D3(BJ)": 0.36, "rev-vdW-DF2": 0.3, "RPBE": 0.4, "ωB97M-V": 0.46}, {"member": "CH₃* → CH₂* + H*, at two bonded surface atoms (In–CH₃ and As–H)", "r²SCAN+rVV10": 1.47, "HSE06-D3(BJ)": 1.48, "rev-vdW-DF2": 1.48, "RPBE": 1.58, "ωB97M-V": 1.4}, {"member": "PH₂* → PH* + H*, at two bonded surface atoms (In–PH₂ and As–H)", "note": "Its own record lists a doubt.", "r²SCAN+rVV10": 0.6, "HSE06-D3(BJ)": 0.62, "rev-vdW-DF2": 0.55, "RPBE": 0.64, "ωB97M-V": 0.73}, {"member": "SH* → S* + H*, at two bonded surface atoms (In–SH and As–H)", "r²SCAN+rVV10": 0.74, "HSE06-D3(BJ)": 0.79, "rev-vdW-DF2": 0.69, "RPBE": 0.81, "ωB97M-V": 0.9}, {"member": "SiH₃* → SiH₂* + H*, at two bonded surface atoms (In–SiH₃ and As–H)", "r²SCAN+rVV10": 0.22, "HSE06-D3(BJ)": 0.21, "rev-vdW-DF2": 0.23, "RPBE": 0.33, "ωB97M-V": 0.3}], "agreement": {"margin": 0.03, "all methods but RPBE": {"on_each_member's_sign": {"agree": 5, "disagree": 0}, "on_each_pair's_order": {"agree": 10, "disagree": 0}}, "all methods": {"on_each_member's_sign": {"agree": 5, "disagree": 0}, "on_each_pair's_order": {"agree": 10, "disagree": 0}}, "HSE06-D3(BJ) against r²SCAN+rVV10": {"on_each_member's_sign": {"agree": 5, "disagree": 0}, "on_each_pair's_order": {"agree": 10, "disagree": 0}, "mean_difference": 0.016, "mean_absolute_difference_as_percent_of_the_mean_size": 3.0, "mean_absolute_difference_in_changes_between_members_as_percent_of_their_mean_size": 4.5}, "rev-vdW-DF2 against r²SCAN+rVV10": {"on_each_member's_sign": {"agree": 5, "disagree": 0}, "on_each_pair's_order": {"agree": 10, "disagree": 0}, "mean_difference": -0.026, "mean_absolute_difference_as_percent_of_the_mean_size": 5.0, "mean_absolute_difference_in_changes_between_members_as_percent_of_their_mean_size": 6.2}, "ωB97M-V against r²SCAN+rVV10": {"on_each_member's_sign": {"agree": 5, "disagree": 0}, "on_each_pair's_order": {"agree": 10, "disagree": 0}, "mean_difference": 0.082, "mean_absolute_difference_as_percent_of_the_mean_size": 16.3, "mean_absolute_difference_in_changes_between_members_as_percent_of_their_mean_size": 17.6}, "RPBE against r²SCAN+rVV10": {"on_each_member's_sign": {"agree": 5, "disagree": 0}, "on_each_pair's_order": {"agree": 10, "disagree": 0}, "mean_difference": 0.076, "mean_absolute_difference_as_percent_of_the_mean_size": 11.2, "mean_absolute_difference_in_changes_between_members_as_percent_of_their_mean_size": 6.9}}}]}